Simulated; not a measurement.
{"series": "Wet etching of Ge(OH)₃–NHGe(OH)₃, with 3 further water molecules", "what_changes": "the etchant", "about": "These values are gathered from the members' own records, and the series may have further members that aren't given here. A pair of members is compared in the methods that have both. The methods disagree on it if two put it in opposite orders, each by more than any stated margin, and it's otherwise too close to tell if one is within that margin. Signs are counted likewise. A percentage is null where the mean size is within the margin. Agreement between methods doesn't show that they're right.", "quantities": [{"quantity": "the free-energy barrier at 25 °C, in kJ/mol, as the largest rise from the separate reactants, their complex or an intermediate", "methods_and_checks": ["Each cluster is a free molecule, whose name gives the bond that breaks after a dash, or as atoms 1 and 2 of its SMILES, and one step's rate isn't a film's etch rate. The functionals' values are def2-TZVPD single points by PySCF 2.15.1, in SMD water unless another continuum is named, on B3LYP-D4's structures, which a learned potential proposed, and with B3LYP-D4's vibrations. Any CCSD(T) is Psi4 1.11's DLPNO, with MP2's correction to the basis limit and ωB97M-V's solvation. The separate reactants are the cluster alone, and the etchant with its waters, each at 1 mol/L but for water, which is pure. Every method's barrier is along the path whose top is the lowest found by ωB97M-V, though it may start from a minimum beside that path, and every method's highest free energy is on that same path, which needn't be the lowest by the other methods. These calculations missed their check against measurements. ωB97M-V's barriers are 13 kJ/mol (17%) off on average for molecules in water, and order 49 of 53 clearly different pairs rightly, but its differences are about as far off as the measured ones are large. Against films' etch rates it's 27 kJ/mol (30%) off for Si, Ge and their compounds, and 44 (54%) too low for metals' oxides. It orders only 24 of 35 clear pairs of films rightly, and wrongly makes nitride faster than silica in dilute HF, and Ge slower than Si in H₂O₂.", {"for": ["OH⁻", "H₃O⁺ (hydrolysis)"], "about": "Water's own path also runs in such a bath, so a barrier above water's doesn't mean that this etchant slows the step."}, {"for": ["HF with H₃O⁺", "HCl"], "about": "The etchant's parts start together, and the cost of bringing them together from a dilute bath is left out."}], "members": [{"member": "water", "note": "Associative.", "ωB97M-V": 62.9, "LC-ωPBE-D3(BJ)": 67.3, "ωB97M-V in C-PCM": 69.2}, {"member": "OH⁻", "note": "Associative.", "ωB97M-V": 28.7, "PBE0-D3(BJ)": 24.3, "r²SCAN-D4": 17.7, "LC-ωPBE-D3(BJ)": 24.7, "ωB97M-V in C-PCM": 29.2}, {"member": "H₃O⁺ (hydrolysis)", "note": "Associative. Its record lists a doubt.", "ωB97M-V": 39.0, "PBE0-D3(BJ)": 36.0, "r²SCAN-D4": 27.3, "LC-ωPBE-D3(BJ)": 45.4, "ωB97M-V in C-PCM": 41.3}, {"member": "HF", "note": "Associative.", "ωB97M-V": 25.3, "PBE0-D3(BJ)": 24.6, "r²SCAN-D4": 21.7, "LC-ωPBE-D3(BJ)": 29.6, "ωB97M-V in C-PCM": 36.7}, {"member": "F⁻", "note": "Associative.", "ωB97M-V": 51.0, "PBE0-D3(BJ)": 45.0, "r²SCAN-D4": 36.5, "LC-ωPBE-D3(BJ)": 57.7, "ωB97M-V in C-PCM": 48.7}, {"member": "HF₂⁻", "note": "Associative.", "ωB97M-V": 32.6, "PBE0-D3(BJ)": 28.0, "r²SCAN-D4": 27.8, "LC-ωPBE-D3(BJ)": 37.9, "ωB97M-V in C-PCM": 38.4}, {"member": "HF with H₃O⁺", "note": "Associative. Its zero leaves out the coming together of HF and H₃O⁺ from a dilute bath, whose free energy is +21 kJ/mol by ωB97M-V at 1 mol/L, from three waters round each.", "ωB97M-V": 33.2, "PBE0-D3(BJ)": 30.8, "r²SCAN-D4": 33.1, "LC-ωPBE-D3(BJ)": 37.0, "ωB97M-V in C-PCM": 26.4}, {"member": "H₃PO₄", "note": "Associative.", "ωB97M-V": 15.5, "PBE0-D3(BJ)": 16.3, "r²SCAN-D4": 20.0, "LC-ωPBE-D3(BJ)": 17.1, "ωB97M-V in C-PCM": 29.0}, {"member": "HCl", "note": "Associative. Its zero leaves out the coming together of Cl⁻ and H₃O⁺ from a dilute bath, whose free energy is +22 kJ/mol by ωB97M-V at 1 mol/L, from three waters round each.", "ωB97M-V": 25.3, "PBE0-D3(BJ)": 30.8, "r²SCAN-D4": 29.0, "LC-ωPBE-D3(BJ)": 30.8, "ωB97M-V in C-PCM": 25.6}, {"member": "H₂O₂, keeping its O–O bond", "note": "Associative.", "ωB97M-V": 57.7, "PBE0-D3(BJ)": 50.6, "r²SCAN-D4": 33.3, "LC-ωPBE-D3(BJ)": 59.7, "ωB97M-V in C-PCM": 62.9}]}, {"quantity": "the path's highest free energy above the separate reactants at 25 °C, in kJ/mol", "methods_and_checks": ["Each cluster is a free molecule, whose name gives the bond that breaks after a dash, or as atoms 1 and 2 of its SMILES, and one step's rate isn't a film's etch rate. The functionals' values are def2-TZVPD single points by PySCF 2.15.1, in SMD water unless another continuum is named, on B3LYP-D4's structures, which a learned potential proposed, and with B3LYP-D4's vibrations. Any CCSD(T) is Psi4 1.11's DLPNO, with MP2's correction to the basis limit and ωB97M-V's solvation. The separate reactants are the cluster alone, and the etchant with its waters, each at 1 mol/L but for water, which is pure. Every method's barrier is along the path whose top is the lowest found by ωB97M-V, though it may start from a minimum beside that path, and every method's highest free energy is on that same path, which needn't be the lowest by the other methods. These calculations missed their check against measurements. ωB97M-V's barriers are 13 kJ/mol (17%) off on average for molecules in water, and order 49 of 53 clearly different pairs rightly, but its differences are about as far off as the measured ones are large. Against films' etch rates it's 27 kJ/mol (30%) off for Si, Ge and their compounds, and 44 (54%) too low for metals' oxides. It orders only 24 of 35 clear pairs of films rightly, and wrongly makes nitride faster than silica in dilute HF, and Ge slower than Si in H₂O₂.", {"for": ["OH⁻", "H₃O⁺ (hydrolysis)"], "about": "Water's own path also runs in such a bath, so a barrier above water's doesn't mean that this etchant slows the step."}, {"for": ["HF with H₃O⁺", "HCl"], "about": "The etchant's parts start together, and the cost of bringing them together from a dilute bath is left out."}], "members": [{"member": "water", "ωB97M-V": 62.9, "LC-ωPBE-D3(BJ)": 67.3, "ωB97M-V in C-PCM": 69.2}, {"member": "OH⁻", "ωB97M-V": 10.3, "PBE0-D3(BJ)": 6.7, "r²SCAN-D4": -8.1, "LC-ωPBE-D3(BJ)": 18.0, "ωB97M-V in C-PCM": -1.7}, {"member": "H₃O⁺ (hydrolysis)", "ωB97M-V": 39.0, "PBE0-D3(BJ)": 36.0, "r²SCAN-D4": 27.3, "LC-ωPBE-D3(BJ)": 45.4, "ωB97M-V in C-PCM": 41.3}, {"member": "HF", "ωB97M-V": 25.3, "PBE0-D3(BJ)": 24.6, "r²SCAN-D4": 14.2, "LC-ωPBE-D3(BJ)": 29.6, "ωB97M-V in C-PCM": 36.7}, {"member": "F⁻", "ωB97M-V": 51.0, "PBE0-D3(BJ)": 45.0, "r²SCAN-D4": 28.1, "LC-ωPBE-D3(BJ)": 57.7, "ωB97M-V in C-PCM": 36.5}, {"member": "HF₂⁻", "ωB97M-V": 32.6, "PBE0-D3(BJ)": 28.0, "r²SCAN-D4": 17.0, "LC-ωPBE-D3(BJ)": 37.9, "ωB97M-V in C-PCM": 38.4}, {"member": "HF with H₃O⁺", "ωB97M-V": 12.6, "PBE0-D3(BJ)": 12.0, "r²SCAN-D4": 4.0, "LC-ωPBE-D3(BJ)": 20.3, "ωB97M-V in C-PCM": 26.4}, {"member": "H₃PO₄", "ωB97M-V": 14.9, "PBE0-D3(BJ)": 8.2, "r²SCAN-D4": 0.8, "LC-ωPBE-D3(BJ)": 16.6, "ωB97M-V in C-PCM": 29.0}, {"member": "HCl", "ωB97M-V": 5.1, "PBE0-D3(BJ)": 9.7, "r²SCAN-D4": 4.1, "LC-ωPBE-D3(BJ)": 14.4, "ωB97M-V in C-PCM": 3.2}, {"member": "H₂O₂, keeping its O–O bond", "ωB97M-V": 57.7, "PBE0-D3(BJ)": 50.6, "r²SCAN-D4": 33.3, "LC-ωPBE-D3(BJ)": 59.7, "ωB97M-V in C-PCM": 62.9}]}, {"quantity": "the free energy of the whole reaction with the neutral reagent, between separate molecules with no explicit water at 25 °C, in kJ/mol", "methods_and_checks": ["Each cluster is a free molecule, whose name gives the bond that breaks after a dash, or as atoms 1 and 2 of its SMILES, and one step's rate isn't a film's etch rate. The functionals' values are def2-TZVPD single points by PySCF 2.15.1, in SMD water unless another continuum is named, on B3LYP-D4's structures, which a learned potential proposed, and with B3LYP-D4's vibrations. Any CCSD(T) is Psi4 1.11's DLPNO, with MP2's correction to the basis limit and ωB97M-V's solvation. The separate reactants are the cluster alone, and the etchant with its waters, each at 1 mol/L but for water, which is pure.", "Against eight measured equilibria, ωB97M-V's net reactions are 28 kJ/mol (109%) too favourable for the four in which HF replaces a borate's OH, and 6 (47%) off on average for the rest.", {"for": ["HF"], "about": "Against the NBS tables (Wagman et al., J. Phys. Chem. Ref. Data 11, Suppl. 2, 1982), ωB97M-V in SMD hydrates a lone HF 14 kJ/mol (43%) too weakly, and a water 4 kJ/mol (16%) too strongly, which by itself makes the side with HF too high."}], "members": [{"member": "water", "ωB97M-V": -22.6, "PBE0-D3(BJ)": -20.3, "r²SCAN-D4": -25.4, "LC-ωPBE-D3(BJ)": -19.3, "CCSD(T)": -20.7, "ωB97M-V in C-PCM": -23.0}, {"member": "HF", "ωB97M-V": -44.5, "PBE0-D3(BJ)": -40.9, "r²SCAN-D4": -48.9, "LC-ωPBE-D3(BJ)": -41.1, "CCSD(T)": -39.2, "ωB97M-V in C-PCM": -42.0}, {"member": "H₃PO₄", "ωB97M-V": -16.4, "PBE0-D3(BJ)": -14.6, "r²SCAN-D4": -17.9, "LC-ωPBE-D3(BJ)": -14.2, "CCSD(T)": -14.5, "ωB97M-V in C-PCM": -15.4}, {"member": "HCl", "ωB97M-V": -48.9, "PBE0-D3(BJ)": -51.7, "r²SCAN-D4": -52.7, "LC-ωPBE-D3(BJ)": -44.3, "CCSD(T)": -45.7, "ωB97M-V in C-PCM": -44.9}, {"member": "H₂O₂, keeping its O–O bond", "ωB97M-V": -1.3, "PBE0-D3(BJ)": 1.8, "r²SCAN-D4": -6.9, "LC-ωPBE-D3(BJ)": 4.2, "CCSD(T)": -1.1, "ωB97M-V in C-PCM": -2.6}], "agreement": {"margin": 4.0, "all methods": {"on_each_member's_sign": {"agree": 4, "disagree": 1}, "on_each_pair's_order": {"agree": 9, "disagree": 0, "too_close_to_tell": 1}}, "PBE0-D3(BJ) against ωB97M-V": {"on_each_member's_sign": {"agree": 4, "disagree": 0, "too_close_to_tell": 1}, "on_each_pair's_order": {"agree": 10, "disagree": 0}, "mean_difference": 1.6, "mean_absolute_difference_as_percent_of_the_mean_size": 10.2, "mean_absolute_difference_in_changes_between_members_as_percent_of_their_mean_size": 11.4}, "r²SCAN-D4 against ωB97M-V": {"on_each_member's_sign": {"agree": 4, "disagree": 0, "too_close_to_tell": 1}, "on_each_pair's_order": {"agree": 9, "disagree": 0, "too_close_to_tell": 1}, "mean_difference": -3.62, "mean_absolute_difference_as_percent_of_the_mean_size": 13.5, "mean_absolute_difference_in_changes_between_members_as_percent_of_their_mean_size": 7.9}, "LC-ωPBE-D3(BJ) against ωB97M-V": {"on_each_member's_sign": {"agree": 4, "disagree": 0, "too_close_to_tell": 1}, "on_each_pair's_order": {"agree": 9, "disagree": 0, "too_close_to_tell": 1}, "mean_difference": 3.8, "mean_absolute_difference_as_percent_of_the_mean_size": 14.2, "mean_absolute_difference_in_changes_between_members_as_percent_of_their_mean_size": 6.4}, "CCSD(T) against ωB97M-V": {"on_each_member's_sign": {"agree": 4, "disagree": 0, "too_close_to_tell": 1}, "on_each_pair's_order": {"agree": 10, "disagree": 0}, "mean_difference": 2.5, "mean_absolute_difference_as_percent_of_the_mean_size": 9.3, "mean_absolute_difference_in_changes_between_members_as_percent_of_their_mean_size": 9.3}, "ωB97M-V in C-PCM against ωB97M-V": {"on_each_member's_sign": {"agree": 4, "disagree": 0, "too_close_to_tell": 1}, "on_each_pair's_order": {"agree": 9, "disagree": 0, "too_close_to_tell": 1}, "mean_difference": 1.16, "mean_absolute_difference_as_percent_of_the_mean_size": 6.9, "mean_absolute_difference_in_changes_between_members_as_percent_of_their_mean_size": 10.9}}}]}